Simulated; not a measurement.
{"material": "amorphous Sb₂₀Ge₁₄Se₅₀S₁₆", "nominal_atomic_percent": {"Ge": 14.0, "S": 16.0, "Sb": 20.0, "Se": 50.0}, "how_its_cells_were_made": "A learned potential (a NEP) cooled 6 melts of about 100 atoms (starting temperature 1200 K) at 0.7 K/ps, under 0.3 GPa, and another, PET-MAD, annealed them. VASP, in r²SCAN+rVV10 without spin, then relaxed each glass's atoms and volume at 0 K. The melts were cooled under a load, which was chosen to bring six trial glasses near their measured densities. So fast a quench leaves more disorder than a real glass has, and the composition may really crystallise or unmix.", "cell": "Number 6 of 6. One cell's values scatter about the glass's.", "atoms_in_the_cell": {"Ge": 14, "S": 16, "Sb": 20, "Se": 50}, "structure": {"method": "A learned potential's quench, last relaxed in r²SCAN+rVV10 by our DFT code.", "cubic_cell_side_angstrom": 14.524, "positions_angstrom": {"Ge": [[4.27, 2.82, 6.8], [12.49, 8.57, 9.46], [0.14, 9.77, 1.02], [13.98, 8.06, 6.19], [13.6, 10.92, 12.26], [5.93, 7.53, 13.96], [8.03, 5.61, 1.65], [11.38, 6.4, 11.33], [7.6, 11.77, 7.36], [4.2, 1.37, 3.6], [6.1, 4.51, 8.62], [4.86, 13.95, 6.64], [4.75, 10.68, 5.0], [5.55, 1.5, 0.21]], "S": [[5.69, 0.13, 4.69], [1.3, 1.03, 10.93], [1.3, 8.5, 2.39], [0.7, 12.52, 12.23], [3.44, 3.15, 4.77], [12.48, 2.91, 5.35], [0.91, 4.46, 13.78], [4.29, 8.52, 5.23], [10.47, 0.29, 1.4], [10.08, 4.77, 10.56], [7.67, 1.79, 14.09], [14.26, 3.56, 2.36], [12.13, 8.73, 7.29], [5.53, 2.52, 2.2], [8.89, 7.64, 1.69], [8.65, 12.9, 13.61]], "Sb": [[2.94, 0.01, 13.27], [13.33, 3.4, 0.06], [2.05, 12.34, 10.1], [7.94, 6.04, 10.9], [13.55, 0.47, 11.85], [1.94, 3.43, 1.26], [2.57, 7.22, 0.69], [0.8, 3.45, 10.54], [11.8, 12.07, 1.48], [7.57, 8.0, 3.77], [10.56, 12.78, 9.46], [12.14, 3.13, 7.75], [1.8, 12.45, 3.5], [14.48, 1.48, 5.49], [3.64, 9.82, 12.7], [10.83, 5.96, 4.87], [8.3, 13.62, 1.39], [7.59, 0.12, 12.24], [12.4, 13.04, 5.41], [2.65, 8.84, 7.15]], "Se": [[4.19, 11.52, 2.88], [7.04, 5.42, 3.77], [13.99, 0.83, 14.36], [13.2, 6.9, 4.31], [4.34, 7.36, 12.19], [6.04, 10.83, 12.81], [0.06, 8.97, 13.28], [1.11, 6.75, 7.27], [4.14, 13.2, 11.37], [7.22, 6.56, 8.44], [12.56, 10.65, 3.86], [3.57, 11.95, 6.66], [9.9, 1.06, 11.43], [4.05, 2.39, 13.14], [6.61, 5.29, 14.27], [9.99, 11.72, 7.18], [11.64, 11.82, 13.07], [2.3, 0.4, 2.59], [3.24, 5.41, 2.31], [12.38, 9.45, 1.72], [13.55, 14.41, 7.35], [7.57, 9.05, 13.18], [6.59, 3.82, 10.82], [13.64, 14.35, 3.58], [0.72, 10.05, 5.86], [3.73, 4.61, 8.24], [10.35, 1.29, 3.4], [7.1, 11.15, 5.13], [9.76, 3.99, 1.43], [10.04, 14.17, 5.01], [9.64, 0.68, 9.13], [2.89, 9.91, 10.22], [9.98, 4.18, 13.64], [0.26, 3.48, 7.96], [10.91, 5.4, 7.39], [7.28, 10.28, 9.16], [10.47, 8.5, 10.7], [6.62, 2.91, 6.92], [6.79, 13.91, 7.99], [13.51, 6.59, 10.32], [5.07, 13.75, 0.18], [11.41, 6.13, 13.68], [9.37, 11.35, 2.05], [12.91, 3.08, 11.36], [8.42, 11.71, 10.65], [0.85, 12.04, 1.06], [3.27, 0.84, 7.66], [4.8, 8.53, 1.23], [13.56, 10.62, 9.88], [9.5, 8.12, 5.47]]}}, "density": {"method": "The volume that VASP's r²SCAN+rVV10 gave after the learned potential's quench.", "known_error": "It was about 4% under the measured density in 32 chalcogenide glasses and films.", "g_per_cm3": 4.29}, "thermal_conductivity": {"method": "Calculated by the harmonic theory of Allen and Feldman, in r²SCAN+rVV10 without spin, by our plane-wave PAW DFT code. That relaxed the cell's atoms again at its volume, to 0.003 eV/Å, and found its force constants by perturbation theory, at 300 eV and Γ. They were interpolated to 4×4×4 wavevectors, with the long-ranged forces of the Born charges. A mode's diffusivity sums its couplings to the others by the heat flux, and we gave that sum's delta function a Gaussian's standard deviation of 0.41 meV, which is four spacings of the lower half of the modes. The modes have Bose–Einstein statistics, and the structure is frozen at every temperature. Anharmonicity, the long free paths of sound waves, any electrons' heat and a film's interfaces are left out.", "known_error": "It usually reads low, and it failed its check on changes. For about 35 chalcogenide glasses and films at room temperature, it gave a median of about 0.75 of the measured value, and 0.6 to 1.15 for eight in ten. Most bulk selenides read about 0.7, as did Ge₂Sb₂Te₅, the best-measured film, while one laboratory's films and two Te-rich glasses mostly read high. It followed the changes among bulk Ge–Ga–Se glasses, but among like tellurides it did worse than assuming none. Other temperatures are unchecked, and many such glasses soften or crystallise below 600 K.", "at_300_k_w_per_m_k": 0.135, "along_x_y_and_z_at_300_k_w_per_m_k": [0.14, 0.123, 0.142], "by_temperature_w_per_m_k": {"100 K": 0.121, "150 K": 0.129, "200 K": 0.132, "250 K": 0.134, "300 K": 0.135, "400 K": 0.136, "500 K": 0.137, "600 K": 0.137}}, "dielectric_response": {"method": "Perturbation theory in r²SCAN+rVV10 by our DFT code, on one shifted k-point, with the ions' part from the harmonic modes at Γ. One soft mode can dominate that part in a cell.", "known_error": "These weren't checked against measurements, and defect levels in a quenched cell's gap can inflate them. In 99 chalcogenide cells the electronic constant was a median 6% above that of a method in VASP, and the static one 9%.", "electronic_dielectric_constant": 6.89, "static_dielectric_constant": 11.0, "mean_born_charges_e": {"Ge": 2.57, "S": -1.72, "Sb": 2.6, "Se": -1.21}}, "run_times": ["r²SCAN+rVV10 relaxation, perturbation theory with a field and Allen–Feldman sums in our DFT code (100 atoms): 952 s on 16 vCPUs (AMD EPYC)."]}